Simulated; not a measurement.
{"formula": "La5CoSb2", "space_group": "Pbam", "property": "Bader charges", "method": {"name": "r²SCAN+rVV10, with Bader's analysis of the density", "program": "our DFT code", "known_error": "In our tests on over 100 crystals, our DFT code's and VASP's mean charges of an element differed by 0.01 e in the median, and by about 0.3 e at most, in perchlorates, where our DFT code's match a calculation with all the electrons."}, "notes": ["Sites are numbered by element in the order of the structure's list, and are given only where an element's atoms differ by 0.05 e or more.", "A Bader charge is not an oxidation state: in a salt it's usually smaller, and in an alloy it also counts how the atoms share the space.", "Our own script averages the atoms' charges, and gives any maximum of the density on a bond between two like atoms of a non-metal or metalloid to those atoms.", "Electrons between the atoms, as in an electride, count as an atom's unless the density has a maximum there.", "The values leave out spin–orbit coupling."], "values": {"mean_charges_e": {"La": 1.07, "Co": -1.81, "Sb": -1.77}, "charges_of_unlike_sites_e": {"La1": 0.85, "La2": 1.15, "La3": 1.09}, "mean_basin_volumes_Å3": {"La": 26.9, "Co": 27.7, "Sb": 41.0}}, "structure": {"cell": {"a": 8.259, "b": 12.498, "c": 4.728}, "sites": [["La", "2a", 0, 0, 0], ["La", "4g", 0.1096, 0.3143, 0], ["La", "4h", 0.2046, 0.5586, 0.5], ["Co", "2c", 0, 0.5, 0], ["Sb", "4h", 0.0939, 0.8235, 0.5]], "relaxed_in": "r²SCAN+rVV10", "starting_structure": "a calculated one from the Alexandria database"}, "ground_state": {"method": "r²SCAN+rVV10", "program": "our DFT code", "energy_above_hull_meV_per_atom": 0, "magnetic_order": "none"}, "run_times": {"this_property": ["Our DFT code, r²SCAN+rVV10 single point with Bader charges (16 atoms, 180 k-points): 39 s on 16 vCPUs (AMD EPYC)."]}}